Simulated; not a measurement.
{"formula": "NaIO3", "space_group": "Pnma", "property": "Seebeck coefficient against doping and temperature", "of": {"carriers": "electrons"}, "method": {"name": "Boltzmann equation at a constant relaxation time, on r²SCAN's bands with spin–orbit coupling", "program": "The DFT code and BoltzTraP2 26.3.1", "known_error": "In our only tests with gaps over 1 eV in r²SCAN, on three oxides and TiCoSb, whose gaps reach 2.2 eV, it fell short of all 14 measured coefficients, typically by a third. Our checks add no k-points between the lines that a note describes, so a value can occasionally be off by several times what they show, above all where many bands cross near an edge, as in a supercell."}, "notes": ["Each mass is that of one parabolic band with as many electrons and the same conductivity or Seebeck coefficient.", "The values without an axis are for grains of all orientations side by side.", "While one sign of carrier conducts, the coefficient depends on how the relaxation time changes with energy, and not on its length. The second set of values has scattering in proportion to the density of states, which in doped crystals missed measurements by more, nearly always falling short, and sometimes had the wrong sign.", "The highest power factor is sought among the dopings of 10¹⁷ to 10²¹ per cm³ that give the coefficient the carriers' own sign, and leave the Fermi level within 0.5 eV of the gap.", "Doping only moves the Fermi level in the static crystal's bands, which is crude at 10²¹ per cm³. Phonon drag and polarons are left out, and whether the crystal can be so doped or so heated isn't calculated.", "The remaining notes are on the crystal's structure and ground state.", "The gap in r²SCAN is typically 20 to 30% too narrow, by our tests."], "values": {"net_doping_per_cm3": [1e+18, 1e+19, 1e+20, 1e+21], "seebeck_coefficient_microvolt_per_K": {"300 K": [-607, -409, -218, -70], "600 K": [-696, -498, -302, -126], "900 K": [-745, -546, -349, -161]}, "seebeck_coefficient_with_scattering_by_density_of_states_microvolt_per_K": {"300 K": [-560, -363, -174, -33], "600 K": [-642, -444, -249, -75], "900 K": [-692, -494, -297, -114]}, "seebeck_coefficient_by_axis_microvolt_per_K": {"a": {"300 K": [-614, -416, -225, -81], "600 K": [-714, -516, -320, -149], "900 K": [-769, -571, -374, -186]}, "b": {"300 K": [-602, -404, -212, -62], "600 K": [-684, -486, -289, -109], "900 K": [-727, -529, -331, -141]}, "c": {"300 K": [-609, -411, -219, -69], "600 K": [-694, -496, -300, -119], "900 K": [-739, -540, -343, -153]}}, "conductivity_over_relaxation_time_1e18_per_ohm_m_s": {"300 K": [0.019, 0.19, 1.9, 17], "600 K": [0.018, 0.18, 1.7, 15], "900 K": [0.015, 0.15, 1.5, 14]}, "conductivity_over_relaxation_time_by_axis_1e18_per_ohm_m_s": {"a": {"300 K": [0.017, 0.17, 1.7, 17], "600 K": [0.017, 0.17, 1.7, 17], "900 K": [0.017, 0.17, 1.7, 17]}, "b": {"300 K": [0.029, 0.29, 2.8, 23], "600 K": [0.025, 0.24, 2.4, 20], "900 K": [0.02, 0.2, 2.0, 17]}, "c": {"300 K": [0.012, 0.12, 1.2, 11], "600 K": [0.011, 0.11, 1.1, 9.4], "900 K": [0.0092, 0.092, 0.91, 8.1]}}, "fermi_level_above_the_conduction_band_bottom_eV": {"300 K": [-0.12, -0.06, 0.01, 0.14], "600 K": [-0.29, -0.17, -0.05, 0.12], "900 K": [-0.49, -0.31, -0.13, 0.08]}, "conductivity_mass_in_electron_masses": {"300 K": [1.5, 1.5, 1.5, 1.7], "600 K": [1.6, 1.6, 1.6, 1.8], "900 K": [1.8, 1.8, 1.9, 2.0]}, "seebeck_mass_in_electron_masses": {"300 K": [2.4, 2.4, 2.4, 2.4], "600 K": [2.4, 2.4, 2.4, 2.4], "900 K": [2.3, 2.3, 2.3, 2.3]}, "highest_power_factor_over_relaxation_time_1e10_W_per_m_K2_s": {"300 K": 10, "600 K": 25, "900 K": 36}, "doping_at_that_power_factor_per_cm3": {"300 K": 3e+20, "600 K": 7e+20, "900 K": 9e+20}, "seebeck_coefficient_at_that_power_factor_microvolt_per_K": {"300 K": -141, "600 K": -154, "900 K": -170}, "gap_of_these_bands_eV": 4.14}, "structure": {"cell": {"a": 6.4, "b": 8.066, "c": 5.726}, "sites": [["Na", "4a", 0, 0, 0], ["I", "4c", 0.0108, 0.25, 0.4887], ["O", "4c", 0.0938, 0.25, 0.7904], ["O", "8d", 0.1654, 0.0823, 0.3643]], "relaxed_in": "r²SCAN", "starting_structure": "a measured one from the Crystallography Open Database"}, "ground_state": {"method": "r²SCAN", "program": "dft", "energy_above_hull_meV_per_atom": 0, "magnetic_order": "none"}, "notes_on_the_results": {"notes": ["The bands have a gap of 4.14 eV, against a gap of 4.19 eV without spin–orbit coupling.", "Within 0.3 eV of their bottom, the conduction bands have minima at the zone-boundary point k = (0, 0.5, 0.5) (one valley, shared by 2 bands). Here k is in the reciprocal axes of the conventional cell. Valleys with a barrier of under 15 meV between them count as one. Where two bands cross, the interpolation can make the crossing look like a valley.", "The sums count the calculated bands' states within 1.2 eV of the band edges, with BoltzTraP2's limit on the Fermi function's argument (fd._FD_XMAX) set to 60. For the second set, our script finds the mean squared velocity at each energy in bins of 0.005 meV, on up to eight randomly shifted k-meshes.", "BoltzTraP2 interpolated the bands from 243 k-points that symmetry leaves distinct, and misses further points near the edges by about 1 meV. The crystal's lattice planes lie up to 8.1 Å apart, so each k-point near a band edge was put on a line of 16 across the zone, at right angles to those planes. As a check, the sums were repeated with lines of half as many, and with a Fourier series that is smoother from one line to the next, each time with other random shifts. That changes the given tables of Seebeck coefficients and conductivities by 1% or less, with a coefficient's size taken as at least 86 μV/K and at most 500."]}, "run_times": {"this_property": ["r²SCAN+SOC single point with band energies, 2 runs (20 atoms, 36 k-points): 15 s (bands at 36 k-points) and 65 s (bands at 83 k-points) on 16 vCPUs.", "r²SCAN+SOC single point with band energies (20 atoms, 36 k-points, bands at 170 k-points): 8.0 min on 16 vCPUs (Intel Xeon).", "BoltzTraP2, band interpolation and Boltzmann transport, 3 runs (20 atoms, 21 bands): from 22 s to 28 s (both of those: 243 irreducible k-points) on 4 vCPUs (AMD EPYC), summing to 76 s.", "BoltzTraP2, band interpolation and search for valleys (20 atoms, 21 bands, 79 irreducible k-points): 2 s on 4 vCPUs (AMD EPYC).", "Together these used 2.6 vCPU-hours."]}}